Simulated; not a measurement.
{"material": "ZnS₀.₁₂₅Se₀.₃₇₅Te₀.₅/InP on InP(110)", "family": "junctions between semiconductors of different families", "design": {"substrate": "InP", "face": "110", "first": "ZnS0.125Se0.375Te0.5", "second": "InP"}, "junction": "ZnS₀.₁₂₅Se₀.₃₇₅Te₀.₅/InP on InP(110)", "substrate": "InP", "face": "110", "method": "VASP. Each layer is strained to the substrate's lattice and relaxed in r²SCAN+rVV10. Its band edges are HSE06's, plus the shift that spin–orbit coupling gives the valence edge in r²SCAN. A superlattice of the two, relaxed in r²SCAN, lines them up. An alloy's conduction edge is the centre of its lowest unfolded valley. Its valence edge comes from the centre of its cell's three top levels, split again by the standard three-band formula, with its parents' calculated splitting under this strain and the cell's own strength of spin–orbit coupling.", "check_against_measurements": {"summary": "Against 14 measured junctions between families, the barrier for holes missed by 0.38 eV on average and by up to 0.75. Ten have germanium or its tin alloy as one side, six of them from one laboratory, and all ten steps came out too large in size. Only two join a III–V to a II–VI, and both came out about 0.2 eV too small. The other two, with silicon and copper chloride, came out 0.6 eV too small, and silicon-rich layers were left out of these rules after that was seen. Ten were measured on (001), where the offset depends on the interface's make-up, and all were calculated on (110). Barriers for electrons missed by 0.34 on average, their changes were no better than predicting none, and the gaps weren't scored.", "properties": {"barrier for holes": {"bar": "missed, with values 0.38 eV off on average against a bar of 0.34, though its error in a change is 0.17 where predicting no change has 0.49", "least_change_taken_as_resolved": "0.65 eV"}}, "failed": {"barrier for electrons": "an error in a change of 0.34 eV, against a bar of 0.17 and 0.33 for predicting no change"}}, "limits": "The atoms are at rest and the interfaces abrupt. Each layer is taken as coherent and uniform, whether or not it could be grown so. This method's gaps are mostly too small, by up to about 0.3 eV in cubic III–V compounds, 0.5 in cubic II–VI ones and 0.9 in ZnO, so it can close a narrow gap that is really open. Real interfaces between families mix and dope each other, which is left out. Against the centre of the top levels in cells of 256 atoms, in r²SCAN without spin–orbit coupling, an alloy's valence edge was mostly within 0.04 eV, but up to 0.12 too low in alloys of very unlike anions, whose highest, partly localised level lay up to 0.18 above it. The small cell also mixes the valleys, so the conduction edge can lie 0.3 eV above the cell's lowest level, and is then uncertain by about 0.1.", "definition": "A barrier is the step in energy that a carrier meets in passing from the first layer into the second, as the mean of the superlattice's two interfaces. For electrons it is the second layer's conduction edge less the first's, and for holes the first layer's valence edge less the second's.", "barriers_eV": {"HSE06": {"electrons": -0.538, "holes": -0.119}, "HSE06 with spin–orbit coupling": {"electrons": -0.538, "holes": 0.03}}, "alignment_as_calculated": "of type II, with electrons in the second layer and holes in the first, whose edges lie 1.35 eV apart, though its smaller barrier is near enough to zero for the method's error to change the type", "first_layer": {"material": "ZnS0.125Se0.375Te0.5", "cell": "one special quasirandom structure of 32 atoms", "unstrained_a_by_Vegards_law_A": 5.832, "mean_strain_in_plane_percent": 0.91, "strain_along_growth_axis_percent": -0.52, "mean_tensile_stress_in_plane_GPa": 1.1, "mean_bond_lengths_A": {"Zn–S": 2.398, "Zn–Se": 2.476, "Zn–Te": 2.623}, "band_gap_eV": {"HSE06": 2.068, "HSE06 with spin–orbit coupling": 1.891}, "HSE06_valleys_above_conduction_edge_eV": {"Γ": [0.0], "L": [0.82, 0.82, 0.92, 0.92], "X": [1.18, 1.17, 1.13], "Δ": [1.23, 1.23, 1.22]}, "splitting_of_top_two_valence_bands_from_its_parents_under_this_strain_eV": 0.066, "small_cells_own_highest_level_above_the_valence_edge_eV": 0.059, "structure_before_relaxing": {"cell_A": [[8.323, 0.0, 0.0], [0.0, 11.77, 0.0], [0.0, 0.0, 8.203]], "symbols": ["Zn", "S", "Zn", "Te", "Zn", "Se", "Zn", "Te", "Zn", "Se", "Zn", "Te", "Zn", "Te", "Zn", "Se", "Zn", "S", "Zn", "Te", "Zn", "Te", "Zn", "Se", "Zn", "Te", "Zn", "Se", "Zn", "Te", "Zn", "Se"], "positions_A": [[0.0, 0.0, 1.025], [0.0, 1.471, 3.076], [2.081, 2.942, 3.076], [2.081, 4.414, 1.025], [0.0, 0.0, 5.127], [0.0, 1.471, 7.178], [2.081, 2.942, 7.178], [2.081, 4.414, 5.127], [0.0, 5.885, 1.025], [0.0, 7.356, 3.076], [2.081, 8.828, 3.076], [2.081, 10.299, 1.025], [0.0, 5.885, 5.127], [0.0, 7.356, 7.178], [2.081, 8.828, 7.178], [2.081, 10.299, 5.127], [4.161, 0.0, 1.025], [4.161, 1.471, 3.076], [6.242, 2.942, 3.076], [6.242, 4.414, 1.025], [4.161, 0.0, 5.127], [4.161, 1.471, 7.178], [6.242, 2.942, 7.178], [6.242, 4.414, 5.127], [4.161, 5.885, 1.025], [4.161, 7.356, 3.076], [6.242, 8.828, 3.076], [6.242, 10.299, 1.025], [4.161, 5.885, 5.127], [4.161, 7.356, 7.178], [6.242, 8.828, 7.178], [6.242, 10.299, 5.127]]}, "structure_after_relaxing": {"cell_A": [[8.323, 0.0, 0.0], [0.0, 11.77, 0.0], [0.0, 0.0, 8.204]], "symbols": ["Zn", "S", "Zn", "Te", "Zn", "Se", "Zn", "Te", "Zn", "Se", "Zn", "Te", "Zn", "Te", "Zn", "Se", "Zn", "S", "Zn", "Te", "Zn", "Te", "Zn", "Se", "Zn", "Te", "Zn", "Se", "Zn", "Te", "Zn", "Se"], "positions_A": [[-0.09, 0.145, 1.111], [-0.027, 1.432, 3.109], [2.086, 2.631, 3.093], [2.042, 4.322, 1.078], [-0.019, 0.051, 5.042], [-0.049, 1.399, 7.147], [1.958, 2.804, 7.175], [2.056, 4.334, 5.083], [-0.002, 5.968, 1.143], [-0.035, 7.42, 3.12], [1.978, 8.837, 3.17], [2.056, 10.392, 1.063], [-0.096, 5.861, 5.029], [-0.028, 7.422, 7.154], [2.079, 8.97, 7.053], [2.047, 10.41, 5.06], [4.261, 0.054, 1.211], [4.2, 1.425, 3.122], [6.253, 2.726, 3.159], [6.273, 4.336, 1.069], [4.172, -0.047, 4.97], [4.186, 1.415, 7.159], [6.339, 2.92, 7.077], [6.287, 4.32, 5.066], [4.154, 5.857, 1.022], [4.185, 7.409, 3.106], [6.332, 8.929, 3.08], [6.276, 10.403, 1.085], [4.279, 5.747, 5.118], [4.197, 7.426, 7.139], [6.252, 9.072, 7.182], [6.271, 10.392, 5.075]]}}, "second_layer": {"material": "InP", "cell": "four atoms", "unstrained_a_by_Vegards_law_A": 5.885, "mean_strain_in_plane_percent": 0.0, "strain_along_growth_axis_percent": -0.0, "mean_tensile_stress_in_plane_GPa": -0.0, "mean_bond_lengths_A": {"In–P": 2.548}, "band_gap_eV": {"HSE06": 1.411, "HSE06 with spin–orbit coupling": 1.384}, "HSE06_valleys_above_conduction_edge_eV": {"Γ": [0.0], "L": [0.81, 0.81, 0.81, 0.81], "X": [0.97, 0.97, 0.97], "Δ": [1.04, 1.04, 1.04]}, "r2SCAN_splitting_of_top_two_valence_bands_eV": 0.0, "structure_before_relaxing": {"cell_A": [[4.161, 0.0, 0.0], [0.0, 5.885, 0.0], [0.0, 0.0, 4.161]], "symbols": ["In", "P", "In", "P"], "positions_A": [[0.0, 0.0, 1.04], [0.0, 1.471, 3.121], [2.081, 2.942, 3.121], [2.081, 4.414, 1.04]]}, "structure_after_relaxing": {"cell_A": [[4.161, 0.0, 0.0], [0.0, 5.885, 0.0], [0.0, 0.0, 4.161]], "symbols": ["In", "P", "In", "P"], "positions_A": [[0.0, 0.0, 1.04], [0.0, 1.471, 3.121], [2.081, 2.942, 3.121], [2.081, 4.414, 1.04]]}}, "superlattice_before_relaxing": {"cell_A": [[8.323, 0.0, 0.0], [0.0, 11.77, 0.0], [0.0, 0.0, 33.054]], "symbols": ["Zn", "S", "Zn", "Te", "Zn", "Se", "Zn", "Te", "Zn", "Se", "Zn", "Te", "Zn", "Te", "Zn", "Se", "Zn", "S", "Zn", "Te", "Zn", "Te", "Zn", "Se", "Zn", "Te", "Zn", "Se", "Zn", "Te", "Zn", "Se", "Zn", "S", "Zn", "Te", "Zn", "Se", "Zn", "Te", "Zn", "Se", "Zn", "Te", "Zn", "Te", "Zn", "Se", "Zn", "S", "Zn", "Te", "Zn", "Te", "Zn", "Se", "Zn", "Te", "Zn", "Se", "Zn", "Te", "Zn", "Se", "In", "P", "In", "P", "In", "P", "In", "P", "In", "P", "In", "P", "In", "P", "In", "P", "In", "P", "In", "P", "In", "P", "In", "P", "In", "P", "In", "P", "In", "P", "In", "P", "In", "P", "In", "P", "In", "P", "In", "P", "In", "P", "In", "P", "In", "P", "In", "P", "In", "P", "In", "P", "In", "P", "In", "P", "In", "P", "In", "P", "In", "P", "In", "P"], "positions_A": [[8.233, 0.145, 1.111], [8.295, 1.432, 3.109], [2.086, 2.631, 3.093], [2.042, 4.322, 1.078], [8.304, 0.051, 5.042], [8.274, 1.399, 7.147], [1.958, 2.804, 7.175], [2.056, 4.334, 5.083], [8.32, 5.968, 1.143], [8.287, 7.42, 3.12], [1.978, 8.837, 3.17], [2.056, 10.392, 1.063], [8.226, 5.861, 5.029], [8.294, 7.422, 7.154], [2.079, 8.97, 7.053], [2.047, 10.41, 5.06], [4.261, 0.054, 1.211], [4.2, 1.425, 3.122], [6.253, 2.726, 3.159], [6.273, 4.336, 1.069], [4.172, 11.723, 4.97], [4.186, 1.415, 7.159], [6.339, 2.92, 7.077], [6.287, 4.32, 5.066], [4.154, 5.857, 1.022], [4.185, 7.409, 3.106], [6.332, 8.929, 3.08], [6.276, 10.403, 1.085], [4.279, 5.747, 5.118], [4.197, 7.426, 7.139], [6.252, 9.072, 7.182], [6.271, 10.392, 5.075], [8.233, 0.145, 9.316], [8.295, 1.432, 11.313], [2.086, 2.631, 11.297], [2.042, 4.322, 9.282], [8.304, 0.051, 13.246], [8.274, 1.399, 15.352], [1.958, 2.804, 15.38], [2.056, 4.334, 13.288], [8.32, 5.968, 9.348], [8.287, 7.42, 11.324], [1.978, 8.837, 11.374], [2.056, 10.392, 9.267], [8.226, 5.861, 13.234], [8.294, 7.422, 15.359], [2.079, 8.97, 15.257], [2.047, 10.41, 13.264], [4.261, 0.054, 9.415], [4.2, 1.425, 11.326], [6.253, 2.726, 11.364], [6.273, 4.336, 9.273], [4.172, 11.723, 13.174], [4.186, 1.415, 15.364], [6.339, 2.92, 15.281], [6.287, 4.32, 13.27], [4.154, 5.857, 9.227], [4.185, 7.409, 11.311], [6.332, 8.929, 11.285], [6.276, 10.403, 9.289], [4.279, 5.747, 13.322], [4.197, 7.426, 15.343], [6.252, 9.072, 15.386], [6.271, 10.392, 13.279], [0.0, 0.0, 17.449], [0.0, 1.471, 19.53], [2.081, 2.942, 19.53], [2.081, 4.414, 17.449], [0.0, 0.0, 21.61], [0.0, 1.471, 23.691], [2.081, 2.942, 23.691], [2.081, 4.414, 21.61], [0.0, 0.0, 25.772], [0.0, 1.471, 27.852], [2.081, 2.942, 27.852], [2.081, 4.414, 25.772], [0.0, 0.0, 29.933], [0.0, 1.471, 32.014], [2.081, 2.942, 32.014], [2.081, 4.414, 29.933], [0.0, 5.885, 17.449], [0.0, 7.356, 19.53], [2.081, 8.828, 19.53], [2.081, 10.299, 17.449], [0.0, 5.885, 21.61], [0.0, 7.356, 23.691], [2.081, 8.828, 23.691], [2.081, 10.299, 21.61], [0.0, 5.885, 25.772], [0.0, 7.356, 27.852], [2.081, 8.828, 27.852], [2.081, 10.299, 25.772], [0.0, 5.885, 29.933], [0.0, 7.356, 32.014], [2.081, 8.828, 32.014], [2.081, 10.299, 29.933], [4.161, 0.0, 17.449], [4.161, 1.471, 19.53], [6.242, 2.942, 19.53], [6.242, 4.414, 17.449], [4.161, 0.0, 21.61], [4.161, 1.471, 23.691], [6.242, 2.942, 23.691], [6.242, 4.414, 21.61], [4.161, 0.0, 25.772], [4.161, 1.471, 27.852], [6.242, 2.942, 27.852], [6.242, 4.414, 25.772], [4.161, 0.0, 29.933], [4.161, 1.471, 32.014], [6.242, 2.942, 32.014], [6.242, 4.414, 29.933], [4.161, 5.885, 17.449], [4.161, 7.356, 19.53], [6.242, 8.828, 19.53], [6.242, 10.299, 17.449], [4.161, 5.885, 21.61], [4.161, 7.356, 23.691], [6.242, 8.828, 23.691], [6.242, 10.299, 21.61], [4.161, 5.885, 25.772], [4.161, 7.356, 27.852], [6.242, 8.828, 27.852], [6.242, 10.299, 25.772], [4.161, 5.885, 29.933], [4.161, 7.356, 32.014], [6.242, 8.828, 32.014], [6.242, 10.299, 29.933]]}, "superlattice_after_relaxing": {"cell_A": [[8.323, 0.0, 0.0], [0.0, 11.77, 0.0], [0.0, 0.0, 33.054]], "symbols": ["Zn", "S", "Zn", "Te", "Zn", "Se", "Zn", "Te", "Zn", "Se", "Zn", "Te", "Zn", "Te", "Zn", "Se", "Zn", "S", "Zn", "Te", "Zn", "Te", "Zn", "Se", "Zn", "Te", "Zn", "Se", "Zn", "Te", "Zn", "Se", "Zn", "S", "Zn", "Te", "Zn", "Se", "Zn", "Te", "Zn", "Se", "Zn", "Te", "Zn", "Te", "Zn", "Se", "Zn", "S", "Zn", "Te", "Zn", "Te", "Zn", "Se", "Zn", "Te", "Zn", "Se", "Zn", "Te", "Zn", "Se", "In", "P", "In", "P", "In", "P", "In", "P", "In", "P", "In", "P", "In", "P", "In", "P", "In", "P", "In", "P", "In", "P", "In", "P", "In", "P", "In", "P", "In", "P", "In", "P", "In", "P", "In", "P", "In", "P", "In", "P", "In", "P", "In", "P", "In", "P", "In", "P", "In", "P", "In", "P", "In", "P", "In", "P", "In", "P", "In", "P", "In", "P", "In", "P"], "positions_A": [[8.234, 0.21, 1.056], [8.303, 1.447, 3.108], [2.1, 2.644, 3.083], [2.063, 4.411, 1.109], [8.313, 0.079, 5.048], [8.278, 1.437, 7.15], [1.956, 2.845, 7.177], [2.063, 4.359, 5.068], [8.32, 6.068, 1.014], [8.288, 7.449, 3.079], [1.987, 8.853, 3.212], [2.069, 10.439, 1.126], [8.236, 5.89, 4.991], [8.305, 7.445, 7.127], [2.09, 8.997, 7.069], [2.057, 10.444, 5.082], [4.262, 0.178, 1.049], [4.211, 1.437, 3.073], [6.26, 2.743, 3.178], [6.254, 4.421, 1.134], [4.18, 11.767, 4.951], [4.187, 1.458, 7.14], [6.343, 2.96, 7.091], [6.297, 4.348, 5.072], [4.154, 5.989, 0.891], [4.193, 7.44, 3.075], [6.331, 8.969, 3.103], [6.263, 10.437, 1.108], [4.29, 5.774, 5.082], [4.203, 7.445, 7.119], [6.262, 9.088, 7.181], [6.276, 10.43, 5.088], [8.235, 0.167, 9.309], [8.297, 1.46, 11.298], [2.092, 2.654, 11.308], [2.042, 4.354, 9.293], [8.312, 0.094, 13.228], [8.298, 1.504, 15.305], [1.959, 2.978, 15.547], [2.05, 4.345, 13.307], [8.321, 5.998, 9.324], [8.286, 7.457, 11.295], [1.985, 8.865, 11.403], [2.057, 10.415, 9.284], [8.229, 5.866, 13.169], [8.312, 7.457, 15.265], [2.081, 9.069, 15.376], [2.048, 10.438, 13.301], [4.259, 0.076, 9.382], [4.203, 1.449, 11.294], [6.255, 2.752, 11.384], [6.272, 4.369, 9.292], [4.168, 11.761, 13.142], [4.163, 1.526, 15.286], [6.332, 3.048, 15.443], [6.288, 4.329, 13.306], [4.15, 5.888, 9.215], [4.191, 7.44, 11.305], [6.331, 8.972, 11.278], [6.277, 10.43, 9.275], [4.275, 5.747, 13.289], [4.176, 7.451, 15.294], [6.247, 9.087, 15.383], [6.272, 10.432, 13.272], [-0.004, -0.054, 17.505], [-0.002, 1.451, 19.545], [2.075, 2.922, 19.542], [2.058, 4.33, 17.432], [-0.006, -0.046, 21.614], [-0.005, 1.429, 23.695], [2.076, 2.902, 23.69], [2.079, 4.389, 21.624], [-0.004, -0.026, 25.794], [-0.001, 1.434, 27.887], [2.076, 2.915, 27.842], [2.076, 4.379, 25.765], [-0.005, -0.042, 29.984], [-0.019, 1.391, 32.087], [2.078, 2.795, 31.874], [2.08, 4.398, 29.916], [-0.006, 5.79, 17.569], [-0.003, 7.333, 19.569], [2.074, 8.804, 19.472], [2.068, 10.263, 17.377], [-0.006, 5.856, 21.648], [-0.005, 7.33, 23.722], [2.076, 8.8, 23.674], [2.08, 10.257, 21.581], [-0.004, 5.852, 25.8], [0.0, 7.316, 27.888], [2.076, 8.795, 27.827], [2.076, 10.273, 25.757], [-0.005, 5.872, 30.001], [-0.011, 7.321, 32.107], [2.077, 8.738, 31.917], [2.08, 10.269, 29.903], [4.16, -0.102, 17.581], [4.157, 1.454, 19.578], [6.241, 2.917, 19.5], [6.256, 4.334, 17.385], [4.16, -0.038, 21.643], [4.159, 1.434, 23.72], [6.24, 2.906, 23.671], [6.236, 4.384, 21.594], [4.159, -0.03, 25.809], [4.157, 1.437, 27.896], [6.241, 2.907, 27.829], [6.24, 4.377, 25.753], [4.162, -0.036, 29.991], [4.179, 1.39, 32.098], [6.243, 2.831, 31.859], [6.239, 4.405, 29.89], [4.158, 5.753, 17.551], [4.155, 7.324, 19.543], [6.24, 8.797, 19.478], [6.25, 10.265, 17.39], [4.16, 5.864, 21.634], [4.159, 7.332, 23.709], [6.239, 8.804, 23.689], [6.235, 10.253, 21.589], [4.159, 5.848, 25.78], [4.156, 7.322, 27.855], [6.241, 8.786, 27.855], [6.24, 10.269, 25.781], [4.162, 5.878, 29.956], [4.172, 7.322, 32.052], [6.245, 8.791, 31.999], [6.239, 10.265, 29.937]]}, "run_times": ["r²SCAN+rVV10 relaxation of a strained layer in VASP, 2 runs (4 to 32 atoms): 53 to 1,873 s each on 16 vCPUs (Intel Xeon).", "r²SCAN and HSE06 levels of a strained layer in VASP, 2 runs (4 to 32 atoms): 90 to 1,690 s each on 16 vCPUs (Intel Xeon).", "r²SCAN levels of a strained layer, without and with spin–orbit coupling, in VASP, 2 runs (4 to 32 atoms): 52 to 740 s each on 16 vCPUs (AMD EPYC, Intel Xeon).", "r²SCAN relaxation of the superlattice in VASP (128 atoms): 2,430 s on 60 vCPUs (AMD EPYC)."]}